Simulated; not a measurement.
{"formula": "BeCl2", "space_group": "Ibam", "property": "point defect", "of": {"defect": "Al on Be's site"}, "method": {"name": "HSE06 supercell at one k-point, with the atoms held where r²SCAN+rVV10 left them after a search in PBEsol, and corrected for its size", "program": "VASP 6.6.1, with our DFT code for the band gap and the permittivities, and pydefect 0.10.1 for the correction"}, "notes": ["Charges from +1 to −3 were calculated, in a supercell of 48 atoms whose images lie 10.4 Å apart. There, at one mean-value k-point, away from Γ, VASP relaxed 18 defect structures with PBEsol, and then, with r²SCAN+rVV10, the best at each charge that the defect held. A relaxation stops, often at its first step in the second functional, once it is predicted to gain under 4 meV more in the first or 8 meV in the second, and that gain is counted. One that runs out of steps may have up to 50 meV left. The size correction (after Kumagai and Oba) uses a static permittivity of 3.0 to 4.8 by axis.", "This Al has its usual valence at a charge of +1, so at −2 the last electrons may be trapped on the host's atoms beside it. Only the nearest neighbours are listed, so longer bonds may be left out.", "The remaining notes are on the crystal's structure and ground state.", "A real form can lie above another if it is made at high pressure or temperature. DFT can also misrank two forms, as r²SCAN puts rutile above anatase, and hcp Co above bcc.", "The gap of a halide in r²SCAN+rVV10 is typically 25 to 35% too narrow, by our tests."], "caution": "Some of these results are doubtful; see the notes after them.", "structure": {"cell": {"a": 5.155, "b": 9.693, "c": 5.204}, "sites": [["Be", "4a", 0, 0, 0.25], ["Cl", "8j", 0.2129, 0.1135, 0]], "relaxed_in": "r²SCAN+rVV10", "starting_structure": "a measured one from the Crystallography Open Database"}, "values": {"host_band_gap_eV": 7.85, "stable_charges": [1, 0, -1, -2], "transition_levels": [{"charges": "+1/0", "above_valence_band_eV": 4.83, "below_conduction_band_eV": 3.02}, {"charges": "0/-1", "above_valence_band_eV": 5.46, "below_conduction_band_eV": 2.39}, {"charges": "-1/-2", "above_valence_band_eV": 7.04, "below_conduction_band_eV": 0.81}]}, "ground_state": {"method": "r²SCAN+rVV10", "program": "our DFT code", "energy_above_hull_meV_per_atom": 16, "magnetic_order": "none"}, "notes_on_the_results": {"notes": ["VASP then ran HSE06 on four of the defect's structures and on the perfect cell, with the atoms held. Those are the states that were stable in r²SCAN or might become so, and the hybrid hasn't tested any other charge. The valence-band top is the perfect cell's highest level, moved by r²SCAN's step from its k-point to the true top, and the gap of 7.9 eV is HSE06's by our DFT code.", "As the Fermi level rises through the gap, the defect's charge goes from +1 to 0, then −1, then −2. (+1/0) lies 4.83 eV above the valence-band top and 3.02 eV below the conduction-band bottom. (0/−1) lies 5.46 eV above the valence-band top and 2.39 eV below the conduction-band bottom. (−1/−2) lies 7.04 eV above the valence-band top and 0.81 eV below the conduction-band bottom.", "Counting from the valence-band top, the study from r²SCAN+rVV10's energies, in the same gap, has (+1/0) at 4.85 eV; (0/−1) at 5.68 eV; (−1/−2) at 6.82 eV.", "At a charge of +1, it has 4 Cl at 2.15 Å, where Be had 4 Cl at 2.03 Å. At a charge of 0, with one unpaired electron and 54% of the atoms' spin on one Al, it has 4 Cl at 2.29 to 2.35 Å and 1 Be at 2.74 Å, where Be had 4 Cl at 2.03 Å and 1 Be at 2.60 Å, and lies 0.8 Å off the site. At a charge of −1, it has 4 Cl at 2.60 to 2.70 Å and 2 Be at 2.88 to 3.10 Å, where Be had 4 Cl at 2.03 Å and 2 Be at 2.60 Å, and lies 1.2 Å off the site, and one Cl atom has moved 1.2 Å away from the defect's site. At a charge of −2, with one unpaired electron and 75% of the atoms' spin on one Al and one Be, it has 1 Be at 2.36 Å and 3 Cl at 2.49 to 2.78 Å, where Be had 4 Cl at 2.03 Å (of which 1 Cl is now 3.43 Å away), and lies 1.1 Å off the site, and one Cl atom has moved 1.4 Å away from the defect's site.", "At a charge of −3 at least one starting structure didn't settle, or rearranged the whole cell, and is left out.", "HSE06 often makes so wide a gap too narrow, by a few tenths of an eV or, in the widest, by over 2 eV, so levels may lie further from one edge or both than is given, and one just inside the true gap may be missed.", "The remaining notes are on the crystal's structure and ground state.", "The crystal lies 16 meV per atom above another structure of this formula, a measured one (COD 1526854) in space group I4_1/acd."], "on_the_method": {"known_error": "Twenty donors' levels were 0.13 eV from measured ones on average, but the eight deeper than 0.1 eV were 0.3 off and the worst 1.2."}}, "run_times": {"this_property": ["Our DFT code, r²SCAN single point, 2 runs (6 atoms): 5 s (75 k-points) and 6 s (300 k-points) on 4 vCPUs (AMD EPYC).", "Our DFT code, r²SCAN single point with band energies, 2 runs (6 atoms, 75 k-points): 5 s (bands at 11 k-points) and 6 s (bands at 96 k-points) on 4 vCPUs (AMD EPYC).", "Our DFT code, HSE06 single point with band energies (6 atoms, 48 k-points, bands at 2 k-points): 14 s on 16 vCPUs (Intel Xeon).", "Our DFT code, r²SCAN single point with band energies (6 atoms, 128 k-points, bands at 4 k-points): 6 s on 4 vCPUs (Intel Xeon).", "Our DFT code, r²SCAN DFPT Γ-point phonons, permittivity and Born charges with their ground state (6 atoms, 75 k-points, further k-points of its own for the field's response): 11 s on 4 vCPUs (AMD EPYC).", "pydefect, finite-size charge corrections, 22 runs: 2 to 3 s each on 4 vCPUs, summing to 48 s.", "Its runs, timed or not, include those on the perfect crystal, and the semilocal search for the defect's structures."]}}